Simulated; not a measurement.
{"formula": "ZrAuAl", "space_group": "P6_3mc", "property": "Mössbauer parameters", "of": {"nucleus": "197Au"}, "method": {"name": "r²SCAN", "program": "dft", "known_error": "Those of linear gold(I) were 11 to 38% too small, and those of square-planar gold(III) up to 1.9 mm/s off, most of all where the measured one is near zero."}, "notes": ["Spin–orbit coupling is left out, which can move the gradients at and beside Au. In our tests it moved some heavy elements' by next to nothing, and Bi's in Bi₂Se₃ by over half.", "The line was fitted to shifts from −1.47 to +2.45 mm/s, so one outside that range may be further off."], "values": {"sites": {"Au": {"isomer_shift_mm_per_s": null, "quadrupole_splitting_mm_per_s": 0.79, "Vzz_1e21_V_per_m2": 7.44, "asymmetry": 0, "Vzz_axis": "along c (towards a neighbouring Al)"}}}, "structure": {"cell": {"a": 4.405, "c": 6.7}, "sites": [["Zr", "2a", 0, 0, 0], ["Au", "2b", "1/3", "2/3", 0.1871], ["Al", "2b", "1/3", "2/3", 0.7705]], "relaxed_in": "r²SCAN", "starting_structure": "a calculated one, made by putting other elements into a structure from the Materials Project or the Crystallography Open Database and relaxing it with the learned potential PET-OMat"}, "ground_state": {"method": "r²SCAN", "program": "dft", "energy_above_hull_meV_per_atom": 0, "magnetic_order": "none"}, "notes_on_the_results": {"notes": ["The parameters are for atoms at rest. Velocities are for the γ ray of 77.3 keV. The splitting has the sign of eQVzz, for the ground level's tabulated quadrupole moment Q of +547 mb (Stone, IAEA, INDC(NDS)-0833, 2021).", "At Au the isomer shift comes out as +4.87 mm/s.", "By Löwdin's projections in the DFT code, Au's d orbitals hold 9.47 electrons, and dxy + dx²−y² − (dxz + dyz)/2 − dz² is −0.06, with z along the axis of Vzz. These counts move charge from anions to cations, so they compare only between sites with like neighbours, and to about 0.03 electron. A positive imbalance makes Vzz more positive, but uneven p orbitals, which aren't counted, often outweigh it.", "The isomer shift is against a source in Pt, from the density at the nucleus by a straight line that is fitted to the measured shifts of 12 sites. It misses those by nearly a fifth of their range, so the shift isn't given as a value."]}, "run_times": {"this_property": ["r²SCAN single point with electric field gradients (6 atoms, 4,332 k-points): 4.2 min on 4 vCPUs (Intel Xeon).", "r²SCAN single point with electric field gradients on a coarser k-mesh as a check (6 atoms, 2,250 k-points): 18 s on 4 vCPUs (Intel Xeon).", "r²SCAN single point (6 atoms, 968 k-points): 19 s on 4 vCPUs (AMD EPYC).", "Together these used 19 vCPU-minutes."]}}